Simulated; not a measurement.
{"formula": "Li2GeF6", "space_group": "P4_2/mnm", "property": "point defect", "of": {"defect": "F vacancy", "site": ["F", "4f", 0.2805, 0.2805, 0]}, "method": {"name": "r²SCAN supercell at one k-point, searched from several starting structures in PBEsol, corrected for its size, and set against HSE06's band edges", "program": "VASP 6.6.1, with our DFT code for the band edges and the permittivity, and pydefect 0.10.1 for the correction", "known_error": "Seven anion vacancies' levels were 0.6 eV from measured ones on average; formation energies were 0.5 eV off for Schottky and Frenkel pairs, nearly all in halides, and a like calculation of neutral oxygen vacancies was 0.8 eV off."}, "notes": ["The remaining notes are on the crystal's structure and ground state.", "The gap of a halide in r²SCAN is typically 25 to 35% too narrow, by our tests."], "caution": "Some of these results are doubtful; see the notes after them.", "structure": {"cell": {"a": 4.558, "c": 8.756}, "sites": [["Li", "4e", 0, 0, 0.3384], ["Ge", "2a", 0, 0, 0], ["F", "4f", 0.2805, 0.2805, 0], ["F", "8j", 0.3096, 0.3096, 0.3493]], "relaxed_in": "r²SCAN", "starting_structure": "a calculated one from the Materials Project"}, "values": {"host_band_gap_eV": 8.81, "stable_charges": [1, 0, -1], "transition_levels": [{"charges": "+1/0", "above_valence_band_eV": 5.59, "below_conduction_band_eV": 3.22}, {"charges": "0/-1", "above_valence_band_eV": 6.04, "below_conduction_band_eV": 2.77}], "formation_energy_with_fermi_level_at_valence_band_top_eV": {"+1": -3.75, "0": 1.84, "-1": 7.88}, "formation_energy_with_fermi_level_in_mid_gap_eV": 0.65, "growth_for_these_energies": {"favours_the_defect": "most", "chemical_potentials_from_elements_at_0_K_eV": {"F": -3.51}, "in_equilibrium_with": ["elemental Ge", "solid LiF from the Materials Project"]}, "opposite_growth": {"chemical_potentials_from_elements_at_0_K_eV": {"F": -1.09}, "in_equilibrium_with": ["F₂ gas at 1000 K and 1 bar"], "adds_to_formation_energy_eV": 2.42}, "unpaired_electrons": {"+1": 0, "0": 1, "-1": 0}, "capture_of_a_carrier": {"charge_before": 0, "captures": "hole", "zero_phonon_line_eV": 5.59, "relaxation_energy_eV": 2.66, "mean_phonon_energy_meV": 53, "huang_rhys_factor": 50.6, "classical_barrier_to_nonradiative_capture_eV": 0.81, "emission_peak_if_radiative_eV": 2.93, "emission_width_at_300_K_eV": 1.0}}, "ground_state": {"method": "r²SCAN", "program": "our DFT code", "energy_above_hull_meV_per_atom": 0, "magnetic_order": "none"}, "notes_on_the_results": {"notes": ["Charges from +1 to −1 were calculated, in a supercell of 90 atoms whose images lie 9.9 Å apart. There, at one mean-value k-point, away from Γ, VASP relaxed seven defect structures with PBEsol, and then, with r²SCAN, the best at each charge that the defect held. A relaxation stops, often at its first step in the second functional, once it is predicted to gain under 4 meV more in the first or 8 meV in the second, and that gain is counted. One that runs out of steps may have up to 50 meV left. The size correction (after Kumagai and Oba) uses a static permittivity of 5.6 to 6.3 by axis. Of two sites it is on the one that is lowest at a charge of +1, by 0.05 eV in PBEsol. Its other charges were started only there, and on another site its levels may differ.", "Aligned by the mean electrostatic potential, HSE06's valence-band top lies 1.16 eV below r²SCAN's, and its conduction-band bottom 0.47 eV above r²SCAN's, whose gap is 7.19 eV with the supercell's settings. Unless it is said below, a deep level stays put while those edges move, so its depth changes by that edge's shift.", "At a charge of +1, its nearest Ge (at first 1.81 Å away) moves about 0.3 Å outwards, and its 2 nearest Li (at first 2.00 Å away) move about 0.3 Å outwards. At a charge of 0, with one unpaired electron and 50% of the atoms' spin on one Ge, its nearest Ge (at first 1.81 Å away) moves about 0.05 Å inwards, and its 2 nearest Li (at first 2.00 Å away) move about 0.2 Å outwards. At a charge of −1, its nearest Ge (at first 1.81 Å away) moves about 0.35 Å inwards, and its 2 nearest Li (at first 2.00 Å away) move about 0.1 Å outwards.", "At a charge of 0 the defect can capture a hole from the valence-band top, which frees 5.59 eV. The atoms then move, by 3.8 amu^½ Å in mass-weighted distance, and give 2.66 eV to phonons, so the emission peaks at 2.93 eV. Of that relaxation, 0.62 eV is the correction for the cell's size, mostly for the ions' polarisation beyond it. The motion and its forces are only those within the cell. By the forces that set off that motion, the phonons' mean energy is 53 meV, and so the Huang–Rhys factor is 51. That makes the band 0.88 eV wide at half its height in the cold, and 1.00 eV at 300 K. The two states' parabolas cross 0.81 eV up, which is the classical barrier to capture without light. Any error in HSE06's gap passes into these energies. Stiff modes rule the phonons' mean energy, so the Huang–Rhys factor is a lower bound. The hole is taken from its band's edge, though by this method it first traps itself in this crystal, by 1.67 eV, which would lower the zero-phonon line by as much. In our tests in GaN, this method's emission peaks were 0.15 to 0.9 eV too low.", "F₂ is taken as no richer than at 1000 K and 1 bar, and all else is at 0 K. With the Fermi level less than 3.75 eV above the valence-band top, or less than 0.93 eV below the conduction-band bottom, its energy is below zero, so it would form until it had pushed the Fermi level back.", "HSE06 often makes so wide a gap too narrow, by a few tenths of an eV or, in the widest, by over 2 eV, so levels may lie further from one edge or both than is given, and one just inside the true gap may be missed. The edges' error also passes into the formation energies of charged states, and of those with a shallow or localised carrier."]}, "run_times": {"this_property": ["Our DFT code, r²SCAN single point (18 atoms, 75 k-points): 6 s on 4 vCPUs (AMD EPYC).", "Our DFT code, HSE06 single point with band energies (18 atoms, 32 k-points, bands at 1 k-point): 19 s on 16 vCPUs (Intel Xeon).", "Our DFT code, r²SCAN single point with band energies (18 atoms, 128 k-points, bands at 4 k-points): 16 s on 4 vCPUs (Intel Xeon).", "Our DFT code, r²SCAN DFPT Γ-point phonons, permittivity and Born charges with their ground state (18 atoms, 75 k-points, further k-points of its own for the field's response): 36 s on 16 vCPUs (AMD EPYC).", "pydefect, finite-size charge corrections, 8 runs: 2 to 3 s each on 4 vCPUs, summing to 20 s.", "Its runs, timed or not, include those on the perfect crystal, and any on an element, but not those behind its hull of competing phases."]}}